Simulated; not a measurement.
{"formula": "Ba2RuIrO6", "space_group": "R-3m", "property": "magnetic ordering temperature, exchange couplings and magnons", "method": {"name": "r²SCAN linear response, with a classical Monte Carlo", "program": "The DFT code and UppASD 6.0.2", "known_error": "On insulators it came within a fifth of the measured ordering temperature for 10 of 16 in our first test, but within a quarter for only 3 of 11 in a second, where it gave 0.5 to 5 times the measured one."}, "notes": ["These values belong to the calculated collinear order, which may well not be the real one, and another order would have others.", "The spins are turned slightly, with all the electrons free to relax, and the energy is mapped on E = −Σ J e·e over pairs of unit vectors, so a positive J favours parallel spins.", "The magnons are from linear spin-wave theory without anisotropy.", "The response is on a k-mesh of 108 points, with 212 empty bands and a smearing of 0.05 eV.", "Moments on 4d and 5d elements, here Ru, often shrink when they're turned far, which this model leaves out. Of the insulators on which we first tested this response against measurement, only one had such spins.", "The Curie–Weiss temperature is much rougher than an ordering temperature, and can have the wrong sign where couplings compete.", "A coupling's neighbours are the number of such pairs that an atom of its first site has, on average.", "With the same couplings, quantum spins S would have mean-field and Curie–Weiss temperatures (S + 1)/S times as large as these classical ones.", "An element's sites are numbered as they come in the structure.", "The values leave out spin–orbit coupling.", "The remaining notes are on the crystal's structure and ground state.", "The magnetic orders were compared without spin–orbit coupling, which is strong on Ru, and can change which is lowest.", "r²SCAN can choose the wrong magnetic order, or give one to a crystal that really has none."], "caution": "Some of these results are doubtful; see the notes after them.", "structure": {"cell": {"a": 5.745, "c": 28.888}, "sites": [["Ba", "6c", 0, 0, 0.1252], ["Ba", "6c", 0, 0, 0.2887], ["Ru", "6c", 0, 0, 0.4097], ["Ir", "3a", 0, 0, 0], ["Ir", "3b", 0, 0, 0.5], ["O", "18h", 0.1544, 0.8456, 0.4539], ["O", "18h", 0.1648, 0.8352, 0.0401]], "relaxed_in": "r²SCAN", "starting_structure": "a calculated one from the Alexandria database"}, "values": {"neel_temperature_K": 219, "mean_field_temperature_K": 333, "curie_weiss_temperature_K": -254, "model_keeps_the_order": true, "magnon_bandwidth_meV": 64, "fastest_magnon_speed_km_per_s": 41, "slowest_magnon_speed_km_per_s": 25, "mean_spins_with_what_they_induce_μB": {"Ru": 2.64}, "chief_couplings": [{"pair": "Ru–Ru", "distance_Å": 5.21, "neighbours": 1, "spins": "opposed", "J_meV": -42.9}, {"pair": "Ru–Ru", "distance_Å": 5.52, "neighbours": 3, "spins": "opposed", "J_meV": -4.7}, {"pair": "Ru–Ru", "distance_Å": 5.74, "neighbours": 6, "spins": "parallel", "J_meV": 1.8}, {"pair": "Ru–Ru", "distance_Å": 7.76, "neighbours": 6, "spins": "opposed", "J_meV": -0.39}, {"pair": "Ru–Ru", "distance_Å": 7.97, "neighbours": 3, "spins": "opposed", "J_meV": -5.9}]}, "ground_state": {"method": "r²SCAN", "program": "dft", "energy_above_hull_meV_per_atom": 7, "magnetic_order": "antiferromagnetic", "kind_of_order_is_decided_in_this_method": false}, "notes_on_the_results": {"notes": ["In this calculation it is an insulator. That is judged on a k-mesh, between whose points so narrow a gap may close. The moment on O2 (0.15 μB) counts as induced, and not as a spin.", "All of one atom's couplings add up to: Ru +86.0 meV. In such a sum each counts as positive where it favours this order. The model fades them out between 7 and 14 Å, and each sum is of the faded ones, though the chief couplings are given whole. In the model, parallel spins lie 76 meV per spin above this order, with the structure held.", "In the model this order is stable against every small turn, so no spiral, canting or other order lies lower.", "The remaining notes are on the crystal's structure and ground state.", "The magnetic order is undecided, since a last start reached a state below the one that is given, and no other orders were tried there.", "Relaxed from bonds that are long and short in turn from ion to ion, which the starting structure's symmetry forbids, the crystal reaches a state with opposed spins that lies 23 meV per Ru below the state that is given, with a gap of about 0.6 eV. That shifts atoms by up to 0.30 Å, and the gain includes any tilts or other moves that come with it. So it would distort, and the values are the undistorted crystal's.", "Without a U, the gap in r²SCAN of a compound with moments on an open d shell can be several times too narrow."]}, "run_times": {"this_property": ["r²SCAN single point (20 atoms, 64 k-points, spin-polarised, light settings): 20 s on 4 vCPUs (AMD EPYC).", "r²SCAN single point with exchange couplings (20 atoms, 108 k-points, spin-polarised): 2.8 min on 16 vCPUs (AMD EPYC).", "UppASD, classical Heisenberg Monte Carlo temperature scan with the model's ground state and spin waves (2 spins and 82 couplings per cell, supercells of some thousands of spins): 36 s on 16 vCPUs (AMD EPYC).", "Together these used 55 vCPU-minutes."]}}